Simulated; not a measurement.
{"material": "amorphous Zr₈₅Hf₁₅ oxide", "family": "optical oxide films and glasses", "design": {"base": "Zr", "second": "Hf", "second_percent": 15, "third": null, "third_percent": 0, "fourth": null, "fourth_percent": 0}, "nominal_atomic_percent": {"Hf": 5.0, "O": 66.67, "Zr": 28.33}, "method": "One cell of this glass, which learned potentials quenched from the melt and DFT then relaxed. One cell's values scatter about the glass's. Springs kept the hot anions from pairing. So fast a quench leaves more disorder than a real glass has, and the composition may really crystallise or unmix. VASP then calculated the cells in r²SCAN+rVV10 at one k-point, without spin. A cell counts as relaxed if no force is over 0.15 eV/Å. A learned potential proposes how the ions follow a strain or a field, and directions in which it slides are pinned. That can leave one cell's modulus a fifth too high. The moduli are Voigt's averages, an upper bound. Neighbours are counted within 1.32 times the cation's usual distance to its three nearest anions, and their means are over the cations. The mean bond length averages each kind of bond's median. The formation energy is from the elements' crystals and molecules, whose runs had their own cutoff and k-meshes, with no correction. The electrons' responses are plain r²SCAN's. The spectrum is of independent electrons on a finer mesh, with the empty bands raised by HSE06's shift. Tauc's line is fitted where α is 30,000 to 200,000 per cm, and no gap is given where it ends well below the cells' lowest transitions. The index is at 633 nm, from ε∞ in a finite field, with that spectrum's dispersion.", "check_against_measurements": {"summary": "Against measurements on dense films and bulk glasses of oxides and oxynitrides, this method's mean error, and its root-mean-square error in a change, were: density 1% low and 5% (45 cases); Young's modulus 18% low and 21% (29 cases); index 1% high and 3% (34 cases); dielectric constant κ 3% low and 37% (76 cases); Tauc gap 13% low and 23% (31 cases, and 1 with no value). Over amorphous materials of all sorts, they were 1% high and 2% for 50 bond lengths, and 1% high and 13% for 53 coordination numbers. No formation energy or thermal conductivity was compared.", "properties": {"density": {"bar": "met", "least_change_taken_as_resolved": "12%"}, "Young's modulus": {"bar": "missed, with an error in a change of 21% (23% among films), against a bar of 11% and 64% for predicting no change", "least_change_taken_as_resolved": "26%"}, "refractive index": {"bar": "missed, with an error in a change of 4.1% among films, against a bar of 3.5% and 19% for predicting no change", "least_change_taken_as_resolved": "7%"}, "dielectric constant κ": {"bar": "missed, with an error in a change of 37% (45% among films), against a bar of 15% and 90% for predicting no change", "least_change_taken_as_resolved": "57%"}, "Tauc gap": {"bar": "missed, with an error in a change of 23%, against a bar of 9% and 39% for predicting no change", "least_change_taken_as_resolved": "26%"}, "mean bond length": {"bar": "missed, with an error in a change of 2.7% among films, against a bar of 2% and 22% for predicting no change", "least_change_taken_as_resolved": "4%"}, "mean coordination number": {"bar": "missed, with an error in a change of 13% (15% among films), against a bar of 10% and 69% for predicting no change", "least_change_taken_as_resolved": "17%"}}}, "known_limit": "In the comparison with measurements, five of nine films with much La or Zr had a calculated κ of 1.6 to 1.8 times the measured one, though two of LaLuO₃ had a third too little. So a rise in κ that comes from adding either may not be real.", "atoms_in_the_cell": {"Hf": 5, "O": 66, "Zr": 28}, "density_g_per_cm3": 6.082, "youngs_modulus_gpa": 145.435, "mean_coordination": 6.576, "mean_bond_length_angstrom": 2.126, "formation_energy_ev_per_atom": -3.674, "static_dielectric_constant": 21.102, "refractive_index": 2.18, "tauc_gap_ev": 5.0, "bulk_modulus_gpa": 146.251, "shear_modulus_gpa": 54.5, "electronic_dielectric_constant": 4.591, "hse06_gap_between_levels_at_gamma_ev": 4.673, "failures": [], "structure_from_the_learned_potential": {"cubic_cell_side_angstrom": 10.72, "positions_angstrom": {"Hf": [[9.615, 6.726, 3.067], [7.883, 9.742, 1.698], [7.225, 6.585, 0.812], [2.016, 3.348, 7.108], [4.043, 6.057, 4.697]], "O": [[5.422, 8.868, 8.648], [8.528, 4.286, 8.02], [6.435, 5.3, 2.239], [4.447, 0.595, 1.354], [2.178, 6.727, 4.063], [8.22, 9.89, 8.388], [10.523, 6.478, 5.022], [3.303, 7.576, 9.07], [5.252, 6.445, 0.131], [1.706, 10.564, 1.766], [1.003, 1.531, 6.77], [2.889, 2.51, 8.822], [2.784, 4.603, 5.481], [7.793, 6.938, 7.019], [5.625, 3.771, 7.725], [0.173, 4.048, 6.067], [9.559, 4.573, 3.771], [7.955, 6.309, 4.507], [10.066, 8.647, 6.557], [6.483, 8.688, 0.591], [7.313, 4.675, 10.325], [9.222, 0.869, 6.216], [2.866, 5.099, 0.499], [7.957, 3.016, 2.255], [3.539, 2.22, 6.152], [3.876, 5.654, 2.729], [2.416, 2.286, 0.55], [8.128, 7.816, 2.282], [6.622, 1.415, 6.567], [2.019, 9.836, 7.18], [9.027, 5.547, 1.371], [8.462, 1.958, 8.953], [5.329, 7.782, 3.891], [3.937, 0.647, 3.892], [1.499, 1.287, 3.975], [2.258, 4.944, 8.393], [9.791, 9.974, 0.845], [2.031, 7.264, 6.823], [4.489, 3.021, 2.54], [1.528, 7.782, 0.245], [7.534, 0.815, 0.738], [5.396, 2.884, 0.162], [0.584, 5.784, 2.385], [4.516, 10.3, 6.685], [0.191, 0.496, 9.436], [10.241, 1.582, 1.901], [0.636, 10.176, 5.131], [3.105, 10.122, 10.021], [10.177, 6.225, 7.989], [4.894, 7.125, 6.3], [7.041, 9.567, 5.775], [0.225, 8.696, 8.939], [5.659, 1.132, 9.101], [0.319, 3.278, 8.474], [8.494, 7.03, 9.962], [6.361, 10.46, 3.011], [3.01, 9.115, 4.738], [8.84, 10.531, 3.441], [10.131, 3.301, 0.031], [3.668, 8.366, 1.682], [8.181, 3.684, 5.707], [6.526, 2.204, 4.143], [0.097, 8.424, 3.238], [0.528, 5.536, 10.244], [5.598, 4.703, 4.885], [1.321, 3.486, 2.86]], "Zr": [[7.656, 0.57, 4.918], [2.765, 1.785, 2.505], [6.325, 10.483, 7.796], [1.134, 9.716, 10.66], [2.285, 6.643, 1.783], [0.09, 10.404, 7.353], [4.592, 8.364, 10.48], [3.882, 1.287, 10.111], [9.332, 5.115, 9.727], [1.608, 3.761, 10.042], [5.401, 2.93, 5.978], [3.708, 8.531, 7.299], [7.404, 4.224, 3.776], [1.037, 8.177, 5.263], [4.398, 9.49, 3.19], [10.039, 3.596, 2.049], [1.413, 6.785, 8.853], [9.456, 1.23, 10.666], [9.583, 2.652, 7.182], [6.064, 1.695, 2.07], [0.169, 10.602, 3.123], [6.671, 7.646, 5.426], [9.095, 5.5, 6.255], [4.769, 4.648, 1.18], [6.734, 3.112, 9.19], [2.621, 0.401, 5.555], [1.084, 4.86, 4.344], [9.001, 8.079, 8.289]]}}, "structure_relaxed_by_dft": {"cubic_cell_side_angstrom": 10.712, "positions_angstrom": {"Hf": [[9.612, 6.722, 3.065], [7.877, 9.738, 1.705], [7.228, 6.582, 0.81], [2.005, 3.349, 7.103], [4.039, 6.063, 4.696]], "O": [[5.421, 8.878, 8.642], [8.503, 4.289, 8.001], [6.443, 5.276, 2.222], [4.449, 0.583, 1.349], [2.182, 6.722, 4.062], [8.243, 9.892, 8.384], [10.516, 6.475, 5.021], [3.31, 7.558, 9.069], [5.257, 6.439, 0.132], [1.718, 10.552, 1.773], [0.985, 1.537, 6.772], [2.875, 2.509, 8.814], [2.786, 4.597, 5.48], [7.783, 6.941, 7.014], [5.599, 3.764, 7.701], [0.172, 4.049, 6.071], [9.56, 4.566, 3.781], [7.954, 6.298, 4.503], [10.062, 8.624, 6.553], [6.485, 8.687, 0.588], [7.314, 4.674, 10.313], [9.211, 0.855, 6.217], [2.859, 5.095, 0.502], [7.979, 3.004, 2.256], [3.519, 2.217, 6.159], [3.887, 5.668, 2.723], [2.412, 2.28, 0.547], [8.12, 7.814, 2.289], [6.61, 1.419, 6.549], [2.005, 9.816, 7.168], [9.023, 5.548, 1.385], [8.453, 1.957, 8.936], [5.331, 7.786, 3.885], [3.942, 0.672, 3.894], [1.484, 1.281, 3.983], [2.253, 4.937, 8.383], [9.781, 9.962, 0.851], [2.043, 7.256, 6.82], [4.469, 3.023, 2.532], [1.534, 7.774, 0.247], [7.53, 0.812, 0.739], [5.4, 2.883, 0.161], [0.583, 5.765, 2.392], [4.505, 10.31, 6.683], [0.192, 0.49, 9.434], [10.261, 1.575, 1.891], [0.617, 10.168, 5.14], [3.095, 10.116, 10.001], [10.168, 6.215, 7.982], [4.887, 7.136, 6.287], [7.039, 9.566, 5.772], [0.218, 8.68, 8.945], [5.654, 1.14, 9.087], [0.298, 3.289, 8.48], [8.498, 7.016, 9.961], [6.361, 10.46, 3.016], [3.008, 9.113, 4.732], [8.843, 10.521, 3.442], [10.107, 3.297, 0.036], [3.667, 8.364, 1.684], [8.186, 3.654, 5.698], [6.512, 2.217, 4.126], [0.114, 8.409, 3.229], [0.526, 5.533, 10.244], [5.59, 4.706, 4.87], [1.337, 3.48, 2.87]], "Zr": [[7.648, 0.577, 4.904], [2.745, 1.791, 2.508], [6.334, 10.483, 7.792], [1.127, 9.706, 10.661], [2.28, 6.644, 1.795], [0.07, 10.389, 7.345], [4.596, 8.356, 10.479], [3.875, 1.286, 10.098], [9.336, 5.095, 9.713], [1.603, 3.754, 10.039], [5.378, 2.927, 5.948], [3.708, 8.536, 7.299], [7.407, 4.226, 3.766], [1.044, 8.172, 5.265], [4.392, 9.496, 3.188], [10.036, 3.588, 2.055], [1.424, 6.777, 8.845], [9.442, 1.228, 10.651], [9.57, 2.647, 7.165], [6.043, 1.697, 2.059], [0.172, 10.586, 3.127], [6.67, 7.645, 5.418], [9.09, 5.492, 6.251], [4.759, 4.647, 1.174], [6.725, 3.119, 9.163], [2.612, 0.409, 5.562], [1.081, 4.854, 4.349], [8.999, 8.061, 8.292]]}}, "run_times": ["melt and quench on the learned potential PET-MAD-S 1.6 (with VASP's single points, to correct its pressure), 6 runs (99 atoms): 5,171 to 7,827 s each on 4 vCPUs (AMD EPYC).", "r²SCAN+rVV10 relaxation in VASP, 6 runs (99 atoms): 282 to 1,756 s each on 16 vCPUs (AMD EPYC).", "r²SCAN response to a field in VASP, 4 runs (99 atoms): 1,074 to 2,651 s each on 16 vCPUs (AMD EPYC, Intel Xeon).", "r²SCAN+rVV10 force constants in VASP, 4 runs (99 atoms): 625 to 764 s each on 16 vCPUs (AMD EPYC).", "r²SCAN+rVV10 elastic constants in VASP, 6 runs (99 atoms): 776 to 1,337 s each on 16 vCPUs (AMD EPYC, Intel Xeon).", "HSE06 levels in VASP, 4 runs (99 atoms): 292 to 373 s each on 16 vCPUs (AMD EPYC).", "r²SCAN optical spectrum in VASP, 4 runs (99 atoms): 613 to 1,039 s each on 16 vCPUs (AMD EPYC)."]}